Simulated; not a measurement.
{"formula": "BaSnS2", "space_group": "Pm", "property": "relaxed structure and formation energy", "method": {"name": "r²SCAN+rVV10", "program": "dft"}, "notes": ["A learned potential took the relaxation's first steps, and DFT finished it. No distortion of lower symmetry was looked for, except any that an order of spins or orbitals brings, so the crystal may be unstable against one.", "The values with spin–orbit coupling rest on a further run, with no atom moved. All the others leave it out.", "The hull is built from a list of measured and predicted phases of these elements, in the same method. Most of those were relaxed by a learned potential and then loosely by DFT, which in a few left the potential's cell as it was.", "A label such as S1 counts that element's sites, in the structure's order.", "The formation energy is relative to bcc Ba, grey Sn and orthorhombic S₈."], "caution": "Some of these results are doubtful; see the notes after them.", "values": {"formation_energy_eV_per_atom": -1.522, "energy_above_hull_meV_per_atom": 8, "cohesive_energy_eV_per_atom": 4.48, "band_gap_eV": 1.02, "gap_is_direct": false, "least_direct_gap_eV": 1.04, "density_g_per_cm3": 4.77, "volume_Å3_per_atom": 27.84, "magnetic_order": "none", "formation_energy_with_spin_orbit_eV_per_atom": -1.518, "band_gap_with_spin_orbit_eV": 0.97, "least_direct_gap_with_spin_orbit_eV": 0.99, "dimensions_of_bonding": 3, "is_polar": true, "nearest_neighbours_Å": {"Sn–S": 2.47, "Ba–S": 3.13}, "neighbours": {"Ba": "7 S at 3.13 to 3.59 Å", "Sn": "3 S (1 at 2.47 and 2 at 2.69 Å) [SnS₃ trigonal pyramid]", "S1": "2 Sn at 2.69 Å (108° apart) and 3 Ba (1 at 3.25, 1 at 3.28 and 1 at 3.59 Å)", "S2": "1 Sn at 2.47 Å and 4 Ba (2 at 3.13 and 2 at 3.16 Å)"}, "shortest_distances_of_other_pairs_Å": {"Ba–Sn": 3.62}, "lowest_mixture_of_other_formulas": [{"formula": "BaSn2S3", "space_group": "P2_1/m", "share_of_atoms": 0.75, "formation_energy_eV_per_atom": -1.204, "structure_is_from": "the Materials Project"}, {"formula": "BaS", "space_group": "Fm-3m", "share_of_atoms": 0.25, "formation_energy_eV_per_atom": -2.448, "structure_is_from": "the Materials Project"}], "energy_above_that_mixture_meV_per_atom": -7}, "measured": ["Measured on BaSnS2 (monoclinic, P21/c): band gap 2.4 eV.", "Measured on BaSnS2 (monoclinic, P21/c): density 4.65 g/cm³ (calculated from X-ray cell).", "Measured on BaSnS2 (orthorhombic): density 4.612 g/cm³ (calculated from X-ray cell).", "Measured on BaSnS2 (P21/c): volume 28.57 Å³/atom (diffraction)."], "structure": {"cell": {"a": 4.353, "b": 4.347, "c": 6.107, "beta": 105.54}, "sites": [["Ba", "1a", 0, 0, 0], ["Sn", "1b", 0.3706, 0.5, 0.4716], ["S", "1a", 0.7244, 0, 0.4508], ["S", "1b", 0.4631, 0.5, 0.8879]], "relaxed_in": "r²SCAN+rVV10", "before_relaxation": {"source": "a calculated one from the Alexandria database", "space_group": "Pm", "cell": {"a": 4.428, "b": 4.397, "c": 6.163, "beta": 103.94}, "sites": [["Ba", "1a", 0, 0, 0], ["Sn", "1b", 0.3903, 0.5, 0.4787], ["S", "1a", 0.7407, 0, 0.4574], ["S", "1b", 0.4709, 0.5, 0.8957]]}}, "notes_on_the_results": {"notes": ["Through its 7 S, Ba shares faces with 2 Ba, edges with 2 Ba and 2 Sn, and corners with 8 Ba and 6 Sn. Through its 3 S, Sn shares edges with 2 Ba, and corners with 6 Ba and 2 Sn (Sn–S–Sn 108°).", "The crystal lies 8 meV per atom above another structure of this formula, a measured one (COD 2106986) in space group P2_1/c. That structure has a formation energy of −1.530 eV per atom and 28.8 Å³ per atom, and is listed with 16 atoms in its primitive cell. On its own mesh of k-points, that structure's gap is 2.0 eV in r²SCAN+rVV10.", "No moments survive from a start with parallel spins.", "The band gap is indirect, from the zone-boundary point k = (0.5, 0, −0.5) to a point near k = (0.48, 0, −0.36). At their nearest, the two edges' k-points lie 0.14 Å⁻¹ apart. The least direct gap lies at a point near k = (0.49, 0, −0.4). Here k is in the reciprocal axes of the conventional cell.", "At its size, the gap in r²SCAN+rVV10 is typically 20 to 40% too narrow, by our tests, and can be under half the real one."], "on_the_method": {"known_error": "On compounds with a large volume per atom in our tests, it missed measured formation enthalpies by 0.06 eV per atom and volumes by 1.7% on average. Its competing phases and elements may have used any of our builds. Put on one zero, their energies agreed within 0.13 meV per atom in nine of ten, but about one magnetic run in fifty ended in another state."}}, "run_times": {"relaxation_and_ground_state": ["The learned potential PET-MAD, first guess at the structure, which DFT may not use (4 atoms): 14 s on 4 vCPUs (AMD EPYC).", "r²SCAN+rVV10 single point, 3 runs (4 atoms): from 7 s (60 k-points) to 10 s (336 k-points) on 4 vCPUs (AMD EPYC), summing to 27 s.", "r²SCAN+rVV10 relaxation (4 atoms, 72 k-points, 7 steps): 17 s on 4 vCPUs (Intel Xeon).", "r²SCAN+rVV10 single point with band energies, 4 runs (4 atoms, 90 k-points): from 7 s (bands at 10 k-points) to 12 s (bands at 166 k-points) on 4 vCPUs (AMD EPYC), summing to 34 s.", "r²SCAN+rVV10+SOC single point with band energies (4 atoms, 60 k-points, bands at 14 k-points): 11 s on 4 vCPUs (AMD EPYC).", "Together these used 6.9 vCPU-minutes."]}}